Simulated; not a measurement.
{"formula": "In7GeIrO8", "space_group": "F-43m", "property": "electric field gradients and quadrupole couplings", "method": {"name": "r²SCAN", "program": "dft", "known_error": "In our tests on 74 crystals, 83 quadrupole couplings of various elements lay typically 10% from the measured ones, and within 25% four times in five, though small ones can be far off."}, "notes": ["The gradients are for atoms at rest. Vzz is the tensor's principal value of largest size. A coupling is the size of eQVzz/h, for the isotope's tabulated quadrupole moment Q (Stone, IAEA, INDC(NDS)-0833, 2021). A site's number counts its element's sites in the structure's order.", "Spin–orbit coupling is left out, which can move the gradients at and beside In and Ir. In our tests it moved some heavy elements' by next to nothing, and Bi's in Bi₂Se₃ by over half.", "The remaining notes are on the crystal's structure and ground state.", "The gap of an oxide of Zn, Cd, In or tetravalent Sn in r²SCAN is often half the real one."], "values": {"sites": {"In1": {"Vzz_1e21_V_per_m2": 0.0}, "In2": {"Vzz_1e21_V_per_m2": -16.7, "asymmetry": 0.47, "Vzz_axis": "along ⟨100⟩", "isotope": "115In", "quadrupole_coupling_size_MHz": 312, "highest_NQR_line_MHz": 51.0}, "Ge": {"Vzz_1e21_V_per_m2": 0.0}, "Ir": {"Vzz_1e21_V_per_m2": 0.0}, "O1": {"Vzz_1e21_V_per_m2": 8.61, "asymmetry": 0.0, "isotope": "17O", "quadrupole_coupling_size_MHz": 5.33, "highest_NQR_line_MHz": 1.6}, "O2": {"Vzz_1e21_V_per_m2": 5.12, "asymmetry": 0.0, "isotope": "17O", "quadrupole_coupling_size_MHz": 3.17, "highest_NQR_line_MHz": 0.951}}}, "structure": {"cell": {"a": 10.162}, "sites": [["In", "4a", 0, 0, 0], ["In", "24g", 0.5006, 0.25, 0.25], ["Ge", "4b", 0.5, 0.5, 0.5], ["Ir", "4c", 0.25, 0.25, 0.25], ["O", "16e", 0.6011, 0.6011, 0.6011], ["O", "16e", 0.8796, 0.8796, 0.8796]], "relaxed_in": "r²SCAN", "starting_structure": "a calculated one from the Materials Project"}, "ground_state": {"method": "r²SCAN", "program": "dft", "energy_above_hull_meV_per_atom": 0, "magnetic_order": "none"}, "notes_on_the_results": {"notes": ["By Löwdin's projections, In2's p orbital along the axis of Vzz holds 0.58 electrons, and the two across it 0.40 each on average. These counts move charge from anions to cations, so they compare only between sites with like neighbours, and to about 0.03 electron. So small an imbalance says little about the gradient."]}, "run_times": {"this_property": ["r²SCAN single point with electric field gradients (17 atoms, 6×6×6 k-mesh): 10 s on 4 vCPUs (AMD EPYC).", "r²SCAN single point (17 atoms, 6×6×6 k-mesh): 12 s on 4 vCPUs (AMD EPYC).", "Together these used 88 vCPU-seconds."]}}